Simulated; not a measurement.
{"formula": "Cu2MgSnS4", "space_group": "I-42m", "property": "point defect", "of": {"defect": "N on S's site"}, "method": {"name": "DD-RSH-CAM supercell at one k-point, with the atoms held where r²SCAN left them after a search in PBEsol, and corrected for its size", "program": "VASP 6.6.1, with our DFT code for the band gap and the permittivities, and pydefect 0.10.1 for the correction", "known_error": "Four deep acceptors' levels were 0.4 to 1.2 eV deeper than measured."}, "notes": ["Charges from +1 to −1 were calculated, in a supercell of 48 atoms whose images lie 10.3 Å apart. There, at one mean-value k-point, away from Γ, VASP relaxed ten defect structures with PBEsol, and then, with r²SCAN, the best at each charge that the defect held. A relaxation stops, often at its first step in the second functional, once it is predicted to gain under 4 meV more in the first or 8 meV in the second, and that gain is counted. One that runs out of steps may have up to 50 meV left. The size correction (after Kumagai and Oba) uses a static permittivity of 9.9 to 10.2 by axis.", "Only the nearest neighbours are listed, so longer bonds may be left out.", "The remaining notes are on the crystal's structure and ground state.", "r²SCAN puts Cu's and Ag's filled d levels too high, so such a compound's gap is typically 0.6 to 1.1 eV too narrow, and can close."], "caution": "Some of these results are doubtful; see the notes after them.", "structure": {"cell": {"a": 5.523, "c": 10.813}, "sites": [["Cu", "4d", 0, 0.5, 0.25], ["Mg", "2a", 0, 0, 0], ["Sn", "2b", 0, 0, 0.5], ["S", "8i", 0.2484, 0.2484, 0.3641]], "relaxed_in": "r²SCAN", "starting_structure": "a calculated one, made by putting other elements into a structure from the Materials Project or the Crystallography Open Database and relaxing it with the learned potential PET-OMat"}, "values": {"host_band_gap_eV": 2.07, "stable_charges": [0, -1], "transition_levels": [{"charges": "0/-1", "above_valence_band_eV": 1.49, "below_conduction_band_eV": 0.59}]}, "ground_state": {"method": "r²SCAN", "program": "our DFT code", "energy_above_hull_meV_per_atom": 19, "magnetic_order": "none"}, "notes_on_the_results": {"notes": ["VASP then ran DD-RSH-CAM on two of the defect's structures and on the perfect cell, with the atoms held. Those are the states that were stable in r²SCAN or might become so, and the hybrid hasn't tested any other charge. The valence-band top is the perfect cell's highest level, moved by r²SCAN's step from its k-point to the true top, and the gap of 2.1 eV is DD-RSH-CAM's by our DFT code. These values leave out spin–orbit coupling, which narrows the ground state's gap by 0.03 eV. DD-RSH-CAM's share of exact exchange falls from 100% at short range to 13% at long range, which is the inverse of the crystal's electronic permittivity, and is half way between at 0.4 Å. In our tests DD-RSH-CAM gives Cu₂O its measured gap, but makes those of CuCl, CuBr and CuI 0.5 to 0.8 eV too wide.", "As the Fermi level rises through the gap, the defect's charge goes from 0 to −1. (0/−1) lies 1.49 eV above the valence-band top and 0.59 eV below the conduction-band bottom. No positive state was found to be stable in the gap.", "Counting from the valence-band top, the study from r²SCAN's energies, in HSE06's gap of 1.5 eV, has (0/−1) at 0.21 eV. That puts (0/−1) 1.27 eV below HSE06's conduction-band bottom.", "At a charge of −1, it has 2 Cu at 1.98 Å, 1 Mg at 2.02 Å and 1 Sn at 2.02 Å, where S had 2 Cu at 2.31 Å, 1 Sn at 2.43 Å and 1 Mg at 2.45 Å. At a charge of 0, with one unpaired electron and 88% of the atoms' spin on one Cu, it has 2 Cu at 1.97 Å, 1 Sn at 2.03 Å and 1 Mg at 2.04 Å, where S had 2 Cu at 2.31 Å, 1 Sn at 2.43 Å and 1 Mg at 2.45 Å.", "At a charge of 0, DD-RSH-CAM leaves a force of 1.3 eV/Å, net of any in the perfect cell, on an atom, so that state might gain up to some tenths of an eV by relaxing."]}, "run_times": {"this_property": ["Our DFT code, r²SCAN DFPT permittivity and Born charges with their ground state (8 atoms, 245 k-points, 980-point k-mesh for the density and further k-points of its own for the field's response): 71 s on 16 vCPUs (AMD EPYC).", "Our DFT code, RPA@r²SCAN dielectric matrix at one q-point with its ground state (8 atoms, 4 k-points, 688 empty bands, 150 eV screening cutoff): 12 s on 16 vCPUs (AMD EPYC).", "Our DFT code, DD-RSH-CAM single point (8 atoms, 5×5×5 k-mesh): 52 s on 16 vCPUs (AMD EPYC).", "Our DFT code, DD-RSH-CAM's screened stand-in single point with band energies (8 atoms, 5×5×5 k-mesh, bands at 1 k-point): 72 s on 16 vCPUs (AMD EPYC).", "Our DFT code, HSE06 single point with band energies (8 atoms, 5×5×5 k-mesh, bands at 1 k-point): 47 s on 16 vCPUs (AMD EPYC).", "Our DFT code, r²SCAN single point with band energies (8 atoms, 147 k-points, bands at 4 k-points): 9 s on 4 vCPUs (AMD EPYC).", "Our DFT code, r²SCAN DFPT Γ-point phonons, permittivity and Born charges with their ground state (8 atoms, 245 k-points, 980-point k-mesh for the density and further k-points of its own for the field's response): 80 s on 16 vCPUs (AMD EPYC).", "pydefect, finite-size charge corrections, 10 runs: 1 to 2 s each on 4 vCPUs, summing to 15 s.", "Its runs, timed or not, include those on the perfect crystal, and the semilocal search for the defect's structures."]}}